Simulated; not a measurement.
{"formula": "C24H32N4O6", "space_group": "P-1", "property": "orbital make-up of the electronic states", "method": {"name": "r²SCAN+rVV10, with Löwdin's projections of the states", "program": "our DFT code", "known_error": "In our tests on 61 crystals, our DFT code and VASP agreed within 0.05 eV on a centre and 1 point on a share nine times in ten, but another choice of orbitals often changes a share by 10 to 60% of itself, and typically moves a centre by 0.1 eV, or by 0.3 for an early metal's d and 0.7 for a metal's p."}, "notes": ["Our DFT code projects the states on free atoms' orbitals, made orthogonal by Löwdin's method, and our own script averages over energy, so counts and shares are approximate.", "A shell's centre is the mean energy of the middle 80% of its filled states, over all its element's atoms, and its marks are the means around their 10% and 90% points. Its count includes its share of the bonds, so a formally empty shell has one too.", "Energies are from the valence-band top, and states are counted down to −12 eV. A shell may have gaps between its marks, so its centre is a mean and needn't be a level. Weight in a distant band can pull a mark far out, and the centre too.", "The shares of the highest filled and the lowest empty state are means over any states that are degenerate with them. Those within 0.3 eV can differ, since a flatter band nearby can outweigh that state.", "The rest of the states lies in shells that aren't named, such as most elements' outer s, or in no orbital, as between the atoms.", "The remaining notes are on the crystal's structure and ground state.", "In a crystal of molecules, the gap in r²SCAN+rVV10 was typically 35 to 45% narrower than by G₀W₀ in our tests."], "caution": "Some of these results are doubtful; see the notes after them.", "structure": {"cell": {"a": 5.093, "b": 5.142, "c": 20.908, "alpha": 97.24, "beta": 94.67, "gamma": 90.56}, "sites": [["C", "2i", 0.0094, 0.1205, 0.2841], ["C", "2i", 0.036, 0.4227, 0.5281], ["C", "2i", 0.0423, 0.7242, 0.7651], ["C", "2i", 0.2025, 0.7252, 0.455], ["C", "2i", 0.2191, 0.1023, 0.0778], ["C", "2i", 0.2411, 0.1665, 0.3243], ["C", "2i", 0.2588, 0.9339, 0.1314], ["C", "2i", 0.3242, 0.0045, 0.3767], ["C", "2i", 0.3425, 0.5149, 0.264], ["C", "2i", 0.3879, 0.4129, 0.0073], ["C", "2i", 0.4109, 0.3675, 0.3135], ["C", "2i", 0.4498, 0.2761, 0.0673], ["H", "2i", 0.0589, 0.076, 0.607], ["H", "2i", 0.0458, 0.2215, 0.0874], ["H", "2i", 0.0844, 0.6553, 0.1675], ["H", "2i", 0.1283, 0.0363, 0.711], ["H", "2i", 0.1157, 0.5569, 0.5703], ["H", "2i", 0.1603, -0.0298, 0.0336], ["H", "2i", 0.1921, 0.2848, 0.5158], ["H", "2i", 0.2178, 0.7621, 0.7982], ["H", "2i", 0.2113, 0.5301, 0.014], ["H", "2i", 0.2919, 0.8482, 0.4981], ["H", "2i", 0.3353, 0.2668, 0.9652], ["H", "2i", 0.3536, 0.588, 0.4387], ["H", "2i", 0.3747, 0.8432, 0.9382], ["H", "2i", 0.4063, 0.5932, 0.6565], ["H", "2i", 0.4672, 0.6737, 0.2532], ["H", "2i", 0.5037, 0.5783, 0.8902], ["O", "2i", 0.06, 0.7648, 0.13], ["O", "2i", 0.4387, 0.0178, 0.6064], ["O", "2i", 0.4479, 0.9507, 0.1716], ["N", "2i", 0.1203, 0.4702, 0.2255], ["N", "2i", 0.1343, 0.8864, 0.4039]], "relaxed_in": "r²SCAN+rVV10", "starting_structure": "a measured one from the Crystallography Open Database"}, "values": {"filled_shells": {"C 2p": {"electrons_per_atom": 2.8, "centre_eV": -4.6, "lower_mark_eV": -8.9, "upper_mark_eV": -1.3}, "H 1s": {"electrons_per_atom": 0.7, "centre_eV": -5.02, "lower_mark_eV": -9.6, "upper_mark_eV": -1.6}, "O 2p": {"electrons_per_atom": 4.7, "centre_eV": -3.01, "lower_mark_eV": -7.1, "upper_mark_eV": -0.3}, "N 2p": {"electrons_per_atom": 3.6, "centre_eV": -4.58, "lower_mark_eV": -10.0, "upper_mark_eV": -0.8}}, "shares_within_0.3_eV_of_the_valence_band_top_percent": {"O 2p": 81, "C 2p": 13, "H 1s": 2, "N 2p": 1, "the rest": 3}, "shares_within_0.3_eV_of_the_conduction_band_bottom_percent": {"C 2p": 62, "N 2p": 26, "O 2p": 8, "H 1s": 1, "the rest": 4}, "shares_of_the_highest_filled_state_percent": {"O 2p": 81, "C 2p": 13, "H 1s": 2, "N 2p": 1, "the rest": 3}, "shares_of_the_lowest_empty_state_percent": {"C 2p": 60, "N 2p": 28, "O 2p": 7, "H 1s": 1, "the rest": 3}}, "ground_state": {"method": "r²SCAN+rVV10", "program": "our DFT code", "energy_above_hull_meV_per_atom": 136, "magnetic_order": "none"}, "notes_on_the_results": {"notes": ["What a shell has below the lowest energy that is counted, as in the 2s bands of N, O and F, is left out, so its count can be short. That limit may run through a band here, so the marks and centres of N 2p may depend on it."]}, "run_times": {"this_property": ["Our DFT code, r²SCAN+rVV10 single point with density of states (66 atoms, 75 k-points, 363-point k-mesh for the density of states): 1.9 min on 16 vCPUs (AMD EPYC)."]}}